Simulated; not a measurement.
{"formula": "Ti0.5Ta0.5C", "space_group": "Fm-3m", "property": "random alloy", "of": {"alloy": "Ti1-xTaxC", "x": 0.5}, "method": {"name": "r²SCAN on a special quasirandom cell of 60 atoms, at 0 K and without the entropy of mixing", "program": "The DFT code, and icet 4.0 for the arrangement", "known_error": "We have no test on such alloys, and in our tests on six alloys of two metals, the mixing energy missed the measured or fitted one by 17 meV per atom on average, and by 48 in Cu–Au."}, "notes": ["Neither end member was found to have moments, and the cell was calculated without spin.", "The distances are means over each shared site's 6 nearest atoms."], "caution": "Some of these results are doubtful; see the notes after them.", "values": {"mixing_energy_meV_per_atom": -60.9, "interaction_parameter_eV_per_shared_site": -0.487, "formation_energy_eV_per_atom": -0.895, "density_g_per_cm3": 9.85, "volume_Å3_per_atom": 10.65, "volume_above_vegards_law_percent": 0.4, "mean_nearest_neighbour_distances_Å": {"Ti–C": 2.19, "Ta–C": 2.21}}, "structure": {"cell": {"a": 4.401}, "sites": [[{"Ti": 0.5, "Ta": 0.5}, "4a", 0, 0, 0], ["C", "4b", 0.5, 0.5, 0.5]], "relaxed_in": "r²SCAN", "starting_structure": "one between the relaxed TiC and TaC, both begun in the structure of TiC, which is a measured one from the Crystallography Open Database"}, "ground_state": {"method": "r²SCAN", "program": "dft", "energy_above_hull_meV_per_atom": 11}, "notes_on_the_results": {"notes": ["Among measured and predicted phases the hull is of TiTaC2 (I4_1/amd), and lies 72 meV per atom below the end members in this structure, from which the mixing energy is taken.", "The mixing energy takes the end members on the cell's own k-points, and would be −60.6 meV per atom with them on their usual meshes. In our tests on small cells of metals, the k-points left errors of up to 4 meV per atom in the mixing energy.", "The structure is the supercell's average, in TiC's symmetry, and the atoms lie up to 0.05 Å from its sites. A learned potential took the relaxation's first steps, and DFT finished it.", "The formation energy is relative to bcc Ta, ω-Ti (lower in r²SCAN than its usual form) and graphite.", "The crystal lies 11 meV per atom above another structure of this formula, one from our own calculations in space group I4_1/amd. That structure has a formation energy of −0.906 eV per atom and 10.6 Å³ per atom, and is listed with 8 atoms in its primitive cell. On its own mesh of k-points, that structure's gap is zero in r²SCAN."]}, "run_times": {"this_property": ["r²SCAN single point, 10 runs (2 atoms): from 1 s (14×14×14 k-mesh, light settings) to 18 s (5,400 k-points) on 4 vCPUs, summing to 58 s.", "r²SCAN single point (60 atoms, 180 k-points): 3.5 min on 16 vCPUs (AMD EPYC).", "r²SCAN relaxation, 4 runs (2 atoms): from 4 s (16×16×16 k-mesh, 4 steps) to 9 s (21×21×21 k-mesh, 4 steps) on 4 vCPUs, summing to 22 s.", "r²SCAN relaxation (60 atoms, 80 k-points, 6 steps): 15 min on 16 vCPUs (Intel Xeon).", "r²SCAN single point with band energies, 2 runs (2 atoms, bands at 298 k-points): 2 s (13×13×13 k-mesh) and 2 s (2,000 k-points) on 4 vCPUs.", "The learned potential PET-MAD, first guess at the structure, which DFT may not use (2 atoms): 9 s on 4 vCPUs (Intel Xeon).", "The learned potential PET-MAD, relaxations of the shaken end members, with the choice of their supercell (60 atoms): 31 s on 4 vCPUs (AMD EPYC).", "icet and the learned potential PET-MAD, search for a special quasirandom structure, and its relaxation to start DFT from (60 atoms): 27 s on 4 vCPUs (AMD EPYC).", "Together these used 5.2 vCPU-hours.", "Its runs, timed or not, include those on its pure end members."]}}